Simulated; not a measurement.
{"title": "Be dissolved in Re", "series": ["Be in elemental metals, on the host's site", "Guests in Re, on the host's site"], "method": "Plane-wave PAW DFT in our DFT code, in a neutral periodic cell of the ideal crystal, of fixed size, at 0 K, with no zero-point energy or spin–orbit coupling. The learned potential PET-OMat-S 1.0 proposed starting structures, and gives none of the values. r²SCAN relaxed them with quicker settings: a 2×2×2 k-mesh, a smearing of 0.2 eV, coarser grids, larger cores for a host's late metals, and plane waves that fade out around 390 eV. r²SCAN's energies are single points at those structures, on a 6×6×5 mesh (interpolated from a coarser one) with that cutoff at 450 eV and a search for lower electronic and magnetic states, and are extrapolated from a smearing of 0.1 eV to none. PBEsol, RPBE and optB86b-vdW gave single points on the coarse mesh, with spin only where r²SCAN has moments and with those structures stretched to each one's own lattice, and take r²SCAN's correction for the mesh.", "definitions": "A solution energy is that of putting one guest atom in the crystal, and is positive where that costs energy. The guest comes from hexagonal close-packed Be. A removed host atom joins the host. A relaxation volume is by how much the defect would swell the crystal at a fixed shape (which the bulk modulus also assumes), from the cell's pressure. The strain energy is roughly what that swelling would take off the solution energy, and hasn't been taken off. A route's highest saddle includes the making of any vacancy, and so is its activation energy in equilibrium, along its easiest direction. Routes and sites that aren't listed aren't compared, and may be lower.", "known_errors": "These solution energies haven't been checked against measurements. In metals, solutes' activation energies by vacancies were on average 6% off the measured ones, and their differences 74%. That misses our mark for the differences. In tests, a final mesh 1.6 times as dense moved 9 solution energies by 0.03 eV on average (0.9% of their size, and 0.06 eV at most). Cells of twice the size moved 15 solution energies by 0.05 eV on average (1.4% of their size, and 0.19 eV at most). VASP in our DFT code's place moved 9 solution energies by 0.01 eV on average (0.3% of their size, and 0.03 eV at most).", "host": {"name": "Re", "structure": "hexagonal close-packed", "space_group": "P6_3/mmc (194)", "r²SCAN lattice constants, Å": [2.759, 2.759, 4.46], "r²SCAN bulk modulus, GPa": 387, "supercell": "96 sites, at least 11.04 Å from their images"}, "sites": {"on the Re site": {"solution energy, eV": {"r²SCAN": 0.66, "PBEsol": 0.82, "RPBE": 0.67, "optB86b-vdW": 0.81}, "agreement": "r²SCAN, PBEsol, RPBE and optB86b-vdW put it from 0.66 to 0.82 eV, a spread of 24% of r²SCAN's value.", "in r²SCAN": {"guest's nearest atoms' distances, Å": {"Re": [2.71, 2.71, 2.71, 2.71, 2.71, 2.71, 2.72, 2.73, 2.73, 2.73, 2.73, 2.73]}, "guest's Bader charge, e": 1.35, "guest's Bader volume, Å³": 3.3, "guest's moment, μB": 0.0, "relaxation volume, Å³": -3.8, "those distances in the perfect crystal, Å": {"Re": [2.74, 2.74, 2.74, 2.74, 2.74, 2.74, 2.76, 2.76, 2.76, 2.76, 2.76, 2.76]}, "guest's distance from the site, Å": 0.0, "largest move of a host atom, Å": 0.1, "strain energy of the fixed cell, eV": 0.01, "atoms around the guest (x y z from it, Å)": "Re 0.00 1.56 2.21; Re -1.35 -0.78 2.21; Re -1.35 -0.78 -2.21; Re 1.35 -0.78 2.21; Re 0.00 1.56 -2.22; Re 1.35 -0.78 -2.22; Re 1.35 2.37 0.00; Re -1.38 -2.35 0.00; Re 1.38 -2.35 0.00; Re -2.73 -0.02 0.00; Re 2.73 -0.02 0.00; Re -1.35 2.37 0.00"}}}, "compared": {"each route's highest saddle over the guest on its lowest site, eV": {"by vacancies": {"r²SCAN": 4.64, "PBEsol": 4.88, "RPBE": 4.42, "optB86b-vdW": 4.67}}}, "run_times": ["r²SCAN relaxation of the perfect supercell, in our DFT code (96 atoms): 49 s on 16 vCPUs (AMD EPYC).", "r²SCAN single points at the full cutoff, on the fine mesh with a search for lower electronic states, and on the coarse mesh, in our DFT code (96 atoms): 520 s on 16 vCPUs (AMD EPYC).", "single points in PBEsol, RPBE, optB86b-vdW, in our DFT code (96 atoms): 114 s on 8 vCPUs (AMD EPYC).", "relaxations of a reference crystal or molecule in each functional, in our DFT code, 4 runs (2 atoms): 7 to 18 s each on 8 vCPUs (AMD EPYC, Intel Xeon).", "a search for single sites' forms with the learned potential PET-OMat-S 1.0, which only proposes structures (96 atoms): 50 s on 4 vCPUs (AMD EPYC).", "r²SCAN relaxations of one site, in our DFT code (96 atoms): 63 s on 8 vCPUs (AMD EPYC 9755).", "r²SCAN single points at the full cutoff, on the fine mesh with a search for lower electronic states, and on the coarse mesh, in our DFT code (96 atoms): 38 s on one H100.", "single points in PBEsol, RPBE, optB86b-vdW, in our DFT code (96 atoms): 16 s on one H100."]}